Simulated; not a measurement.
{"series": "On β-ZrF₄(100) with one added ZrF₄ unit, one Zr atom takes one tfac after another", "what_changes": "their number", "about": "These values are gathered from the members' own records, and the series may have further members that aren't given here. A pair of members is compared in the methods that have both. The methods disagree on it if two put it in opposite orders, each by more than any stated margin, and it's otherwise too close to tell if one is within that margin. Signs are counted likewise. A percentage is null where the mean size is within the margin. Agreement between methods doesn't show that they're right.", "quantities": [{"quantity": "the energy to take up the last ligand from its acid, in eV", "methods_and_checks": ["A model of a step in thermal atomic layer etching. Materials and reagents are varied systematically, so this pair needn't be a known or workable etch. Each value is the energy of its equation's right side less the left, so a large positive one is a very unfavourable step. What isn't in square brackets is a gas. Each gas is the one written molecule, though some would condense or form dimers, as those of Al and Ga do strongly. Plane-wave PAW DFT, with no zero-point terms. Learned potentials proposed the structures, r²SCAN+rVV10 converged them, and any other method is a single point on those. RPBE has no dispersion term, so can put a state that dispersion binds, as it does a large adsorbed molecule, far too high. This sort missed our check against the temperatures at which chlorosilanes and TiCl₄ begin to etch fluoride powders, which tests only an order. Over 17 cases, the energy of an atom's whole removal from one flat face in r²SCAN+rVV10 put 28 of 38 like pairs (74%) in the measured order, where the mark was 75% and chance gives 50%. Those cases rest on seven slabs, and no other ligand or sort of surface was tested. With two or more ligands on the atom, one search alone can miss a far lower form. "], "members": [{"member": "1", "note": "[surface] + Htfac → [Zr with 1 tfac] + HF. It starts from a rebuilt surface, 0.06 eV below the prepared one in r²SCAN+rVV10, in which the Zr atom has 6 F as neighbours. HSE06-D3(BJ), rev-vdW-DF2 and above all RPBE put the prepared surface below the rebuilt one, which shifts their values wherever only one side is rebuilt. tfac is trifluoroacetylacetonate.", "ωB97M-V": -0.74}, {"member": "2", "note": "[Zr with 1 tfac] + Htfac → [Zr with 2 tfac] + HF. It starts from a rebuilt surface, 0.06 eV below the prepared one in r²SCAN+rVV10, in which the Zr atom has 6 F as neighbours. HSE06-D3(BJ), rev-vdW-DF2 and above all RPBE put the prepared surface below the rebuilt one, which shifts their values wherever only one side is rebuilt. With 2 tfac, 1 of the surface's own F has gone to a new site, and that state's energy includes this, on which the methods can differ much. tfac is trifluoroacetylacetonate. Its own record lists a doubt.", "r²SCAN+rVV10": -0.51, "rev-vdW-DF2": -0.41, "RPBE": 0.22, "ωB97M-V": -0.59}, {"member": "3", "note": "[Zr with 2 tfac] + Htfac → [Zr with 3 tfac] + HF. It starts from a rebuilt surface, 0.06 eV below the prepared one in r²SCAN+rVV10, in which the Zr atom has 6 F as neighbours. HSE06-D3(BJ), rev-vdW-DF2 and above all RPBE put the prepared surface below the rebuilt one, which shifts their values wherever only one side is rebuilt. With 2 tfac, 1 of the surface's own F has gone to a new site, and that state's energy includes this, on which the methods can differ much. With 3 tfac, 1 of the surface's own F has gone to a new site, and that state's energy includes this, on which the methods can differ much. tfac is trifluoroacetylacetonate. Its own record lists a doubt.", "r²SCAN+rVV10": -0.07, "HSE06-D3(BJ)": 0.1, "rev-vdW-DF2": 0.12, "RPBE": 1.37, "ωB97M-V": -0.18}, {"member": "4", "note": "[Zr with 3 tfac] + Htfac → [Zr with 4 tfac] + HF. It starts from a rebuilt surface, 0.06 eV below the prepared one in r²SCAN+rVV10, in which the Zr atom has 6 F as neighbours. HSE06-D3(BJ), rev-vdW-DF2 and above all RPBE put the prepared surface below the rebuilt one, which shifts their values wherever only one side is rebuilt. With 3 tfac, 1 of the surface's own F has gone to a new site, and that state's energy includes this, on which the methods can differ much. With 4 tfac, the Zr atom has moved 2.2 Å from its place in the rebuilt surface, and is already partly removed. tfac is trifluoroacetylacetonate. By a learned potential, the surface with 4 tfac on its Zr atom and 4 F fewer is metastable by about 0.2 eV. Its own record lists a doubt.", "r²SCAN+rVV10": 0.33, "HSE06-D3(BJ)": 0.4, "rev-vdW-DF2": 0.46, "RPBE": 1.62, "ωB97M-V": 0.21}]}, {"quantity": "the energy for the atom to leave with its ligands, in eV", "methods_and_checks": ["A model of a step in thermal atomic layer etching. Materials and reagents are varied systematically, so this pair needn't be a known or workable etch. Each value is the energy of its equation's right side less the left, so a large positive one is a very unfavourable step. What isn't in square brackets is a gas. Each gas is the one written molecule, though some would condense or form dimers, as those of Al and Ga do strongly. Plane-wave PAW DFT, with no zero-point terms. Learned potentials proposed the structures, r²SCAN+rVV10 converged them, and any other method is a single point on those. RPBE has no dispersion term, so can put a state that dispersion binds, as it does a large adsorbed molecule, far too high. This sort missed our check against the temperatures at which chlorosilanes and TiCl₄ begin to etch fluoride powders, which tests only an order. Over 17 cases, the energy of an atom's whole removal from one flat face in r²SCAN+rVV10 put 28 of 38 like pairs (74%) in the measured order, where the mark was 75% and chance gives 50%. Those cases rest on seven slabs, and no other ligand or sort of surface was tested. With two or more ligands on the atom, one search alone can miss a far lower form. "], "members": [{"member": "1", "note": "[Zr with 1 tfac] → [vacancy] + ZrF₃(tfac). It starts from a rebuilt surface, 0.06 eV below the prepared one in r²SCAN+rVV10, in which the Zr atom has 6 F as neighbours. HSE06-D3(BJ), rev-vdW-DF2 and above all RPBE put the prepared surface below the rebuilt one, which shifts their values wherever only one side is rebuilt.", "r²SCAN+rVV10": 2.63, "HSE06-D3(BJ)": 2.24, "rev-vdW-DF2": 1.87, "RPBE": -0.13, "ωB97M-V": 2.66}, {"member": "2", "note": "[Zr with 2 tfac] → [vacancy] + ZrF₂(tfac)₂. It starts from a rebuilt surface, 0.06 eV below the prepared one in r²SCAN+rVV10, in which the Zr atom has 6 F as neighbours. HSE06-D3(BJ), rev-vdW-DF2 and above all RPBE put the prepared surface below the rebuilt one, which shifts their values wherever only one side is rebuilt. With 2 tfac, 1 of the surface's own F has gone to a new site, and that state's energy includes this, on which the methods can differ much. Its own record lists a doubt.", "r²SCAN+rVV10": 2.85, "HSE06-D3(BJ)": 2.53, "rev-vdW-DF2": 2.09, "RPBE": -0.13, "ωB97M-V": 2.87}, {"member": "3", "note": "[Zr with 3 tfac] → [vacancy] + ZrF(tfac)₃. It starts from a rebuilt surface, 0.06 eV below the prepared one in r²SCAN+rVV10, in which the Zr atom has 6 F as neighbours. HSE06-D3(BJ), rev-vdW-DF2 and above all RPBE put the prepared surface below the rebuilt one, which shifts their values wherever only one side is rebuilt. With 3 tfac, 1 of the surface's own F has gone to a new site, and that state's energy includes this, on which the methods can differ much. Its own record lists a doubt.", "r²SCAN+rVV10": 3.0, "HSE06-D3(BJ)": 2.55, "rev-vdW-DF2": 2.15, "RPBE": -0.91, "ωB97M-V": 3.07}, {"member": "4", "note": "[Zr with 4 tfac] → [vacancy] + Zr(tfac)₄. It starts from a rebuilt surface, 0.06 eV below the prepared one in r²SCAN+rVV10, in which the Zr atom has 6 F as neighbours. HSE06-D3(BJ), rev-vdW-DF2 and above all RPBE put the prepared surface below the rebuilt one, which shifts their values wherever only one side is rebuilt. With 4 tfac, the Zr atom has moved 2.2 Å from its place in the rebuilt surface, and is already partly removed. By a learned potential, the surface with 4 tfac on its Zr atom and 4 F fewer is metastable by about 0.2 eV. Its own record lists a doubt.", "r²SCAN+rVV10": 2.72, "HSE06-D3(BJ)": 2.27, "rev-vdW-DF2": 1.84, "RPBE": -1.81, "ωB97M-V": 2.8}], "agreement": {"margin": 0.03, "all methods but RPBE": {"on_each_member's_sign": {"agree": 4, "disagree": 0}, "on_each_pair's_order": {"agree": 4, "disagree": 0, "too_close_to_tell": 2}}, "all methods": {"on_each_member's_sign": {"agree": 0, "disagree": 4}, "on_each_pair's_order": {"agree": 2, "disagree": 3, "too_close_to_tell": 1}}, "HSE06-D3(BJ) against r²SCAN+rVV10": {"on_each_member's_sign": {"agree": 4, "disagree": 0}, "on_each_pair's_order": {"agree": 4, "disagree": 0, "too_close_to_tell": 2}, "mean_difference": -0.403, "mean_absolute_difference_as_percent_of_the_mean_size": 14.4, "mean_absolute_difference_in_changes_between_members_as_percent_of_their_mean_size": 36.3}, "rev-vdW-DF2 against r²SCAN+rVV10": {"on_each_member's_sign": {"agree": 4, "disagree": 0}, "on_each_pair's_order": {"agree": 5, "disagree": 0, "too_close_to_tell": 1}, "mean_difference": -0.812, "mean_absolute_difference_as_percent_of_the_mean_size": 29.0, "mean_absolute_difference_in_changes_between_members_as_percent_of_their_mean_size": 36.3}, "ωB97M-V against r²SCAN+rVV10": {"on_each_member's_sign": {"agree": 4, "disagree": 0}, "on_each_pair's_order": {"agree": 6, "disagree": 0}, "mean_difference": 0.05, "mean_absolute_difference_as_percent_of_the_mean_size": 1.8, "mean_absolute_difference_in_changes_between_members_as_percent_of_their_mean_size": 17.7}, "RPBE against r²SCAN+rVV10": {"on_each_member's_sign": {"agree": 0, "disagree": 4}, "on_each_pair's_order": {"agree": 2, "disagree": 3, "too_close_to_tell": 1}, "mean_difference": -3.54, "mean_absolute_difference_as_percent_of_the_mean_size": 126.6, "mean_absolute_difference_in_changes_between_members_as_percent_of_their_mean_size": 503.2}}}, {"quantity": "the energy of the whole removal from this site, in eV", "methods_and_checks": ["A model of a step in thermal atomic layer etching. Materials and reagents are varied systematically, so this pair needn't be a known or workable etch. Each value is the energy of its equation's right side less the left, so a large positive one is a very unfavourable step. What isn't in square brackets is a gas. Each gas is the one written molecule, though some would condense or form dimers, as those of Al and Ga do strongly. Plane-wave PAW DFT, with no zero-point terms. Learned potentials proposed the structures, r²SCAN+rVV10 converged them, and any other method is a single point on those. RPBE has no dispersion term, so can put a state that dispersion binds, as it does a large adsorbed molecule, far too high. This sort missed our check against the temperatures at which chlorosilanes and TiCl₄ begin to etch fluoride powders, which tests only an order. Over 17 cases, the energy of an atom's whole removal from one flat face in r²SCAN+rVV10 put 28 of 38 like pairs (74%) in the measured order, where the mark was 75% and chance gives 50%. Those cases rest on seven slabs, and no other ligand or sort of surface was tested. With two or more ligands on the atom, one search alone can miss a far lower form. "], "members": [{"member": "1", "note": "[surface] + Htfac → [vacancy] + ZrF₃(tfac) + HF. It starts from a rebuilt surface, 0.06 eV below the prepared one in r²SCAN+rVV10, in which the Zr atom has 6 F as neighbours. HSE06-D3(BJ), rev-vdW-DF2 and above all RPBE put the prepared surface below the rebuilt one, which shifts their values wherever only one side is rebuilt.", "r²SCAN+rVV10": 1.98, "HSE06-D3(BJ)": 1.41, "ωB97M-V": 1.92}, {"member": "2", "note": "[surface] + 2 Htfac → [vacancy] + ZrF₂(tfac)₂ + 2 HF. It starts from a rebuilt surface, 0.06 eV below the prepared one in r²SCAN+rVV10, in which the Zr atom has 6 F as neighbours. HSE06-D3(BJ), rev-vdW-DF2 and above all RPBE put the prepared surface below the rebuilt one, which shifts their values wherever only one side is rebuilt. Its own record lists a doubt.", "r²SCAN+rVV10": 1.68, "HSE06-D3(BJ)": 1.17, "ωB97M-V": 1.54}, {"member": "3", "note": "[surface] + 3 Htfac → [vacancy] + ZrF(tfac)₃ + 3 HF. It starts from a rebuilt surface, 0.06 eV below the prepared one in r²SCAN+rVV10, in which the Zr atom has 6 F as neighbours. HSE06-D3(BJ), rev-vdW-DF2 and above all RPBE put the prepared surface below the rebuilt one, which shifts their values wherever only one side is rebuilt. Its own record lists a doubt.", "r²SCAN+rVV10": 1.77, "HSE06-D3(BJ)": 1.29, "ωB97M-V": 1.56}, {"member": "4", "note": "[surface] + 4 Htfac → [vacancy] + Zr(tfac)₄ + 4 HF. It starts from a rebuilt surface, 0.06 eV below the prepared one in r²SCAN+rVV10, in which the Zr atom has 6 F as neighbours. HSE06-D3(BJ), rev-vdW-DF2 and above all RPBE put the prepared surface below the rebuilt one, which shifts their values wherever only one side is rebuilt. Its own record lists a doubt.", "r²SCAN+rVV10": 1.82, "HSE06-D3(BJ)": 1.41, "rev-vdW-DF2": 1.34, "ωB97M-V": 1.5}]}, {"quantity": "the energy of the whole removal from the bulk crystal, in eV", "methods_and_checks": ["A model of a step in thermal atomic layer etching. Materials and reagents are varied systematically, so this pair needn't be a known or workable etch. Each value is the energy of its equation's right side less the left, so a large positive one is a very unfavourable step. What isn't in square brackets is a gas. Each gas is the one written molecule, though some would condense or form dimers, as those of Al and Ga do strongly. Plane-wave PAW DFT, with no zero-point terms. Learned potentials proposed the structures, r²SCAN+rVV10 converged them, and any other method is a single point on those. RPBE has no dispersion term, so can put a state that dispersion binds, as it does a large adsorbed molecule, far too high. This sort missed our check against the temperatures at which chlorosilanes and TiCl₄ begin to etch fluoride powders, which tests only an order. Over 17 cases, the energy of an atom's whole removal from one flat face in r²SCAN+rVV10 put 28 of 38 like pairs (74%) in the measured order, where the mark was 75% and chance gives 50%. Those cases rest on seven slabs, and no other ligand or sort of surface was tested. With two or more ligands on the atom, one search alone can miss a far lower form. "], "members": [{"member": "1", "note": "[Zr's share of the crystal] + Htfac → ZrF₃(tfac) + HF.", "r²SCAN+rVV10": 2.47, "HSE06-D3(BJ)": 2.16, "rev-vdW-DF2": 1.88, "RPBE": 0.59, "ωB97M-V": 2.42}, {"member": "2", "note": "[Zr's share of the crystal] + 2 Htfac → ZrF₂(tfac)₂ + 2 HF. Its own record lists a doubt.", "r²SCAN+rVV10": 2.18, "HSE06-D3(BJ)": 1.92, "rev-vdW-DF2": 1.68, "RPBE": 0.81, "ωB97M-V": 2.04}, {"member": "3", "note": "[Zr's share of the crystal] + 3 Htfac → ZrF(tfac)₃ + 3 HF. Its own record lists a doubt.", "r²SCAN+rVV10": 2.26, "HSE06-D3(BJ)": 2.04, "rev-vdW-DF2": 1.87, "RPBE": 1.4, "ωB97M-V": 2.06}, {"member": "4", "note": "[Zr's share of the crystal] + 4 Htfac → Zr(tfac)₄ + 4 HF. Its own record lists a doubt.", "r²SCAN+rVV10": 2.31, "HSE06-D3(BJ)": 2.16, "rev-vdW-DF2": 2.02, "RPBE": 2.12, "ωB97M-V": 2.0}], "agreement": {"margin": 0.03, "all methods but RPBE": {"on_each_member's_sign": {"agree": 4, "disagree": 0}, "on_each_pair's_order": {"agree": 1, "disagree": 3, "too_close_to_tell": 2}}, "all methods": {"on_each_member's_sign": {"agree": 4, "disagree": 0}, "on_each_pair's_order": {"agree": 0, "disagree": 5, "too_close_to_tell": 1}}, "HSE06-D3(BJ) against r²SCAN+rVV10": {"on_each_member's_sign": {"agree": 4, "disagree": 0}, "on_each_pair's_order": {"agree": 5, "disagree": 0, "too_close_to_tell": 1}, "mean_difference": -0.235, "mean_absolute_difference_as_percent_of_the_mean_size": 10.2, "mean_absolute_difference_in_changes_between_members_as_percent_of_their_mean_size": 56.5}, "rev-vdW-DF2 against r²SCAN+rVV10": {"on_each_member's_sign": {"agree": 4, "disagree": 0}, "on_each_pair's_order": {"agree": 4, "disagree": 1, "too_close_to_tell": 1}, "mean_difference": -0.443, "mean_absolute_difference_as_percent_of_the_mean_size": 19.2, "mean_absolute_difference_in_changes_between_members_as_percent_of_their_mean_size": 109.8}, "ωB97M-V against r²SCAN+rVV10": {"on_each_member's_sign": {"agree": 4, "disagree": 0}, "on_each_pair's_order": {"agree": 3, "disagree": 2, "too_close_to_tell": 1}, "mean_difference": -0.175, "mean_absolute_difference_as_percent_of_the_mean_size": 7.6, "mean_absolute_difference_in_changes_between_members_as_percent_of_their_mean_size": 91.3}, "RPBE against r²SCAN+rVV10": {"on_each_member's_sign": {"agree": 4, "disagree": 0}, "on_each_pair's_order": {"agree": 3, "disagree": 3}, "mean_difference": -1.08, "mean_absolute_difference_as_percent_of_the_mean_size": 46.6, "mean_absolute_difference_in_changes_between_members_as_percent_of_their_mean_size": 606.5}}}]}